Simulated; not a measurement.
{"film": "amorphous In–Ga–Zn oxide (In:Ga:Zn = 2:3:1)", "defect": "one H in an oxygen vacancy", "method": "Plane-wave PAW DFT in VASP 6.6.1, with the potentials In_d, Ga_d_GW, Zn, O and H, at 450 eV, in a periodic amorphous cell of about 72 metal atoms, made self-consistent at the one k-point (¼, ¼, ¼). Each run begins with a rough one in PBEsol, which in a charged cell gives a BRMIX warning, as it starts from neutral atoms. Every run is a single point at a structure that r²SCAN relaxed in our DFT code, in a cell that a learned potential had quenched. A defect's structure is a minimum from a search about one site. It needn't be the lowest there, nor its charge the stable one. The cell has one defect for about 100 O, and a uniform background cancels any charge. Its O are matched to the perfect film's by the least movement, which also names any vacant site, and a distance from the defect is from the nearest of that site and its H. r²SCAN and LAK are meta-GGAs, and HSE06 is a screened hybrid. A shift is a core electron's binding energy, as XPS sees it, less its element's mean in the perfect cell. An initial-state shift has no hole, and is that of the depth of r²SCAN's 1s level, for the metals too. A shift with the hole comes from the cost in total energy of taking an electron from one atom's O 1s, In 3d, Ga 2p or Zn 2p shell and out of the cell, while the valence electrons relax, without spin, and the atoms and the other core electrons are held. That cost less the 1s level's depth is set against its mean over eight O, or two atoms of that metal, drawn at random from the perfect cell, and the difference is added to the initial-state shift. A defect's cell is aligned with the perfect one on the levels of the half of the atoms that lie furthest from the defect. The atoms described are any hydroxyl's O, the nearest metal to any H on metal and, where electrons are trapped, the nearby metal or pair of metals whose spheres gain most s electrons in r²SCAN. Beside an H, those must also match the metals that hold the electrons in our DFT code. If that leaves no O or no metal, the most changed one is added, which is that within 4 Å whose 1s level the defect moves most, up or down. In, Ga and Zn count as bonded to O within 2.65, 2.35 and 2.5 Å, and to H within 2.45, 2.2 and 2.25, and H to O within 1.3.", "film's_making": "The film is modelled by 8 cubic, periodic and stoichiometric cells of 174 atoms, with no surface and no hydrogen of their own. A learned potential cooled each from a melt, at 10 K/ps from 1,900 to 700 K, at no pressure. r²SCAN relaxed the cells to zero pressure, though a cube keeps a shear stress of about 1 GPa, and aged them: it put a vacancy (neutral, and +2) or a proton at each O, or a hydride beside each metal atom, relaxed, undid that and relaxed again, and kept any form that was over 0.04 eV lower with no O–O or metal–metal bond. A wider search can still find lower ones. A sputtered or ALD film isn't made so, and its structure may differ.", "known_errors": "An initial-state shift can have the wrong sign beside a defect: in our first 450 or so defects, r²SCAN's hole added 0.4 to 1.0 eV at a hydroxyl, and took 0.3 to 1.0 eV from a metal with trapped electrons, 0.2 ± 0.1 from a hydride's metal and 0.1 ± 0.2 from an O beside a vacancy. Beside a charged defect that was alone, with no free carriers, the shifts would be roughly 0.2 eV higher for each positive charge and lower for each negative one, which can be 100% of them, and that isn't added. The few drawn atoms leave the zero of the shifts with a hole unsure by about 0.04 eV, or 8% of a shift of 0.5 eV. In five defects' cells, a cutoff of 600 eV or four k-points moved r²SCAN's shifts by at most 0.01 eV, or 2% of their mean size. Between gases, such shifts were within about 5% of those of PySCF with all electrons, though each metal had only two or three gases. No larger cell was tried, and no second code has repeated a film.", "lab_check": "Against hydroxyls' measured O 1s shifts in eight crystalline hydroxides and oxyhydroxides, r²SCAN's were 14% (0.16 eV) off on average, mostly too small, which passes our bar of 25%. LAK's and HSE06's were 12% off. In amorphous InGaZnO₄, ZnGa₂O₄ and ZnAl₂O₄, seven separations of O 1s from a metal's line, less the same in that metal's own oxide, were 92% (0.23 eV) off in r²SCAN, which misses that bar, though the sources themselves scatter by 0.1 to 0.3 eV. The shifts of metal–metal bonds in GaSe and InSe had the right sign and were 33% too small, but are too few for a test. No shift at a vacancy or a hydride was checked.", "series": "XPS shifts: single H atoms in oxygen vacancies in amorphous In–Ga–Zn oxide (In:Ga:Zn = 2:3:1)", "cell": {"name": "cell 7, site 124", "atoms_with_no_defect": "In24 Ga36 Zn12 O102", "side_Å": 12.98, "film's_density_g/cm³": 5.81}, "charge": "+1", "hydrogen_is": "H on metal", "metals_about_the_vacant_site_in_the_perfect_film": "InGa2", "atoms_within_4_Å_of_the_defect_or_described_below,_by_their_numbers_in_this_cell,_xyz_in_Å": "the vacant site: -0.06 -0.23 -0.07; H 173: 0.00 0.00 0.00; Ga 27: -0.57 1.52 -0.04; In 19: 0.80 -1.12 1.42; O 131: 0.74 -0.68 -2.57; O 126: 1.82 -2.22 -0.37; O 145: 0.14 2.25 -1.62; O 148: -0.54 0.05 2.73; O 83: -2.40 1.50 0.02; Ga 31: -0.45 -2.04 -2.22; O 136: 2.40 0.63 1.61; O 144: -0.06 2.78 1.19; O 86: -1.15 -3.00 -0.88; Ga 47: 1.24 1.20 -2.71; O 172: -0.48 -2.69 1.98; O 161: 2.79 0.63 -1.73; O 92: -2.16 -1.23 -2.48; Ga 24: 2.85 -1.23 -1.57; In 5: 1.87 2.66 1.98; O 168: -3.59 -1.65 0.14; Ga 53: -2.93 -2.43 -1.28; Zn 63: -3.85 0.21 0.26; O 111: 2.26 -1.85 2.70", "atoms": [{"line": "O 1s of atom 92", "is": "the most changed O within 4 Å", "neighbours_(and_how_many_O_each_metal_has)": "Ga at 1.86 Å (4 O), Ga at 1.91 Å (4 O), In at 2.11 Å (5 O)", "from_the_defect_Å": 3.36, "in_the_perfect_film": "Ga at 1.84 Å (4 O), Ga at 2.06 Å (5 O), In at 2.08 Å (4 O)", "moved_from_there_Å": 0.29, "initial-state_shift_in_r²SCAN_eV": 0.1, "of_which_the_change_from_the_perfect_film_eV": 0.23, "shift_with_the_hole_eV": {"r²SCAN": 0.24, "LAK": 0.27, "HSE06": 0.26}}, {"line": "Ga 2p of atom 27", "is": "the nearest metal to an H on metal", "neighbours": "O at 1.83, 1.84 and 1.88 Å; H at 1.62 Å; nearest metal Ga at 3.02 Å", "from_the_defect_Å": 1.62, "in_the_perfect_film": "O at 1.83, 1.84, 1.84 and 1.86 Å; nearest metal Ga at 3.02 Å", "moved_from_there_Å": 0.09, "initial-state_shift_in_r²SCAN_eV": 0.57, "of_which_the_change_from_the_perfect_film_eV": 0.48, "shift_with_the_hole_eV": {"r²SCAN": 0.37, "LAK": 0.36, "HSE06": 0.42}}], "other_atoms_within_4_Å": {"columns": "the atom (and its neighbours), its distance from the defect in Å, its initial-state shift in r²SCAN, and the change in that from the perfect film, in eV", "rows": ["In 19 (5 O and 1 H, was 5 O) 1.93 0.41 0.49", "O 131 (Ga3) 2.67 0.49 0.03", "O 126 (InGa2, was Ga3) 2.75 0.49 -0.06", "O 145 (InGa2Zn) 2.77 0.71 0.22", "O 148 (InGaZn) 2.78 -0.15 0.03", "O 83 (Ga2Zn) 2.83 0.44 0.14", "Ga 31 (4 O, was 5 O) 2.84 0.40 0.13", "O 136 (In4) 2.96 0.14 0.08", "O 144 (In2Ga) 3.03 0.16 0.09", "O 86 (InGa2) 3.08 0.10 0.13", "Ga 47 (5 O) 3.21 0.45 0.12", "O 172 (In2Ga) 3.23 -0.31 0.05", "O 161 (In2Ga2, was InGa2) 3.34 0.40 0.06", "Ga 24 (4 O) 3.41 0.25 -0.08", "In 5 (5 O) 3.81 0.10 0.14", "O 168 (GaZn2) 3.82 -0.78 0.04", "Ga 53 (4 O) 3.82 -0.39 0.00", "Zn 63 (4 O) 3.83 -0.13 -0.06", "O 111 (In2Ga) 3.96 -0.17 -0.14"]}, "initial-state_shifts_in_r²SCAN_of_the_cell's_101_O": {"mean_change_from_the_perfect_film_of_the_13_within_4_Å_eV": 0.07, "greatest_eV": {"here": 0.71, "at_the_same_sites_in_the_perfect_film": 0.7}, "number_over_+0.8_eV": {"here": 0, "at_the_same_sites_in_the_perfect_film": 0}}, "rough_addition_to_the_shifts_beside_the_defect_if_it_were_alone,_with_no_background_or_free_carriers,_as_a_point_charge_in_the_film's_calculated_static_permittivity_eV": 0.2, "mean_seconds_for_one_hole_on_16_vCPUs,_with_the_last_two_starting_from_r²SCAN's_orbitals": {"the start in PBEsol": 296, "r²SCAN": 424, "LAK": 436, "HSE06": 2906}, "run_times": ["r²SCAN ground state, with core levels and field gradients, in VASP, 2 runs (174 atoms): 748 to 956 s each on 16 vCPUs (AMD EPYC).", "single points with a core hole in r²SCAN, then LAK, then HSE06, in VASP, 2 runs (174 atoms): 3,073 to 5,056 s each on 16 vCPUs (AMD EPYC, Intel Xeon).", "LAK ground state, with core levels and field gradients, in VASP (174 atoms): 685 s on 16 vCPUs (Intel Xeon).", "HSE06 ground state, with core levels and field gradients, in VASP (174 atoms): 3,004 s on 16 vCPUs (Intel Xeon)."]}